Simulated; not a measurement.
{"guest": "C", "face": "C49-TiSi₂(021)", "about": "C in place of Ti, from the face inwards. That bears on whether it gathers at the face of a growing film of TiSi2, or is buried in it. The face was cut from the crystal with a = 3.54, b = 13.59, c = 3.57 Å, with Si outermost. By rev-vdW-DF2's static energies this ending would take up more Si even at the film's Si-poor limit, so the real face would probably be partly covered.", "method": "Plane-wave PAW DFT in VASP 6.6.1, with its usual datasets at 450 eV. rev-vdW-DF2 made the structures, from the proposals of the learned potential PET-MAD. RPBE, BEEF-vdW and r²SCAN+rVV10 are single points on those, with all lengths scaled to each one's own lattice. The face is an ideal one, in a small cell with no other defect, and energies are electronic unless they say otherwise. The slab is Ti24Si48, 11.8 Å thick with its lowest 24 atoms held, in a cell of 0.81 nm² by 25.3 Å. Its k-mesh is 2×2 shifted for structures and 4×4 shifted for energies, which are extrapolated from a Gaussian smearing of 0.2 eV, and have a dipole correction. The slab's runs have no spin, and each state was tested for a magnet from one start in rev-vdW-DF2. Against rev-vdW-DF2's, lengths are +0.8% in RPBE, -0.1% in BEEF-vdW, -0.4% in r²SCAN+rVV10. The guest is counted from CH4 less 2 H2, in the gas, and the atom that it replaces from solid Ti, which needn't be in equilibrium with this compound.", "search": "One Ti atom was replaced in each of 4 of its planes. At each site, PET-MAD relaxed 32 starts up to 1.5 Å off the site, and DFT the lowest one or two that stayed within 2.4 Å of it and left the other atoms on theirs. Any structure in which whole planes of the film had slid was set aside, even if lower, since these values are for the unfaulted film. The guest may be lower between the atoms, on top of the face, or where a neighbour has filled the site, none of which is sought here, and nor is any barrier.", "known_errors": ["Our check against measurements, mostly quoted ones, had only lone atoms in pure metals, with no halogen and only two on a lattice site. It added the interstitials' zero-point energies. For the deepest H's energy against the enthalpy of solution in the bulk, in 14 cases (H), rev-vdW-DF2 was off by a mean 0.11 eV (24% of their mean size), and by 21% in the changes between them, which met our mark. The first figure is 42% in RPBE, 52% in BEEF-vdW and 23% in r²SCAN+rVV10. For the face's state against the deepest, beside the enthalpy of segregation, in 15 cases (C, S, Si and H), rev-vdW-DF2 was off by a mean 0.29 eV (23% of their mean size), and by 56% in the changes between them, which missed our mark. The first figure is 25% in RPBE, 25% in BEEF-vdW and 30% in r²SCAN+rVV10. Those on a lattice site were off by 0.70 eV (50%) and 0.75 eV (79%), against measurements that we had marked beforehand as weak.", "In random samples, the differences between a case's states and tops moved by a mean 0.01 eV (1% of their mean size) and at most 0.10 eV, in 174 cases, with two more k-points each way in rev-vdW-DF2. Lone atoms' formation energies then moved by a mean 0.01 eV (1% of their mean size) and at most 0.14 eV, in 171 cases. The Bader charges' grid wasn't tested.", "Our DFT code, a second code with its own datasets, differed on the energies between states and tops by a mean 0.02 eV (1% of their mean size) and at most 0.14 eV, in 122 cases, and in r²SCAN+rVV10 by a mean 0.02 eV (1% of their mean size) and at most 0.15 eV, in 122 cases. It didn't repeat the formation energies.", "On lattice sites, a larger slab moved those differences in rev-vdW-DF2 by a mean 0.11 eV (13% of their mean size) and at most 0.53 eV, in 18 cases, and the formation energies by a mean 0.09 eV (5% of their mean size) and at most 0.59 eV, in 20 cases.", "Between the atoms, a larger slab moved those differences in rev-vdW-DF2 by a mean 0.08 eV (4% of their mean size) and at most 0.37 eV, in 9 cases, and the formation energies by a mean 0.05 eV (4% of their mean size) and at most 0.20 eV, in 9 cases.", "With three times the starts, on the same potential, 1 of 119 states and 1 of 15 tops were new or over 0.05 eV lower."], "sites": [{"site_under_the_outermost_atoms_Å": 1.0, "the_guest_lies": "beside or over the vacancy, rather than in it", "formation_energy_eV": {"rev-vdW-DF2": 4.61, "RPBE": 4.89, "BEEF-vdW": 4.68, "r²SCAN+rVV10": 5.05, "range": "0.44 eV, 9% of their mean size", "signs": "agree"}, "energy_over_that_at_4.5_Å_eV": {"rev-vdW-DF2": -0.9, "RPBE": -0.9, "BEEF-vdW": -1.0, "r²SCAN+rVV10": -0.87, "range": "0.13 eV, 14% of their mean size", "signs": "agree"}, "in_rev-vdW-DF2": {"move_off_the_site_Å": 2.21, "height_over_the_clean_face's_outermost_atoms_Å": 0.31, "nearest_neighbours_Å": {"Si": [1.78, 1.78], "Ti": [2.05]}, "bader_charge_e": -2.06, "largest_move_of_a_film_atom_Å": 0.66, "it_and_its_neighbours_Å": "C 0.00 0.00 0.31; Si 0.32 1.74 0.10; Si -1.51 -0.92 0.10; Ti 1.13 -0.78 -1.21"}}, {"site_under_the_outermost_atoms_Å": 1.3, "the_guest_lies": "beside or over the vacancy, rather than in it", "formation_energy_eV": {"rev-vdW-DF2": 4.74, "RPBE": 4.97, "BEEF-vdW": 4.79, "r²SCAN+rVV10": 5.15, "range": "0.41 eV, 8% of their mean size", "signs": "agree"}, "energy_over_that_at_4.5_Å_eV": {"rev-vdW-DF2": -0.77, "RPBE": -0.83, "BEEF-vdW": -0.89, "r²SCAN+rVV10": -0.77, "range": "0.12 eV, 15% of their mean size", "signs": "agree"}, "in_rev-vdW-DF2": {"move_off_the_site_Å": 2.19, "height_over_the_clean_face's_outermost_atoms_Å": 0.21, "nearest_neighbours_Å": {"Si": [1.77, 1.77], "Ti": [2.09]}, "bader_charge_e": -1.97, "largest_move_of_a_film_atom_Å": 0.24, "it_and_its_neighbours_Å": "C 0.00 0.00 0.21; Si 1.04 1.43 0.10; Si -0.97 -1.48 0.10; Ti -1.34 0.93 -1.10"}}, {"site_under_the_outermost_atoms_Å": 4.2, "the_guest_lies": "beside or over the vacancy, rather than in it", "formation_energy_eV": {"rev-vdW-DF2": 5.37, "RPBE": 5.63, "BEEF-vdW": 5.53, "r²SCAN+rVV10": 5.75, "range": "0.38 eV, 7% of their mean size", "signs": "agree"}, "energy_over_that_at_4.5_Å_eV": {"rev-vdW-DF2": -0.14, "RPBE": -0.16, "BEEF-vdW": -0.16, "r²SCAN+rVV10": -0.17, "range": "0.03 eV, 19% of their mean size", "signs": "agree"}, "in_rev-vdW-DF2": {"move_off_the_site_Å": 1.72, "height_over_the_clean_face's_outermost_atoms_Å": -2.75, "nearest_neighbours_Å": {"Si": [1.85, 1.85, 1.85], "Ti": [2.07]}, "bader_charge_e": -2.28, "largest_move_of_a_film_atom_Å": 0.24, "it_and_its_neighbours_Å": "C 0.00 0.00 -2.75; Si -1.38 0.96 -3.52; Si -0.35 -1.79 -2.41; Si 1.55 0.96 -2.41; Ti -0.59 0.41 -0.81"}}, {"site_under_the_outermost_atoms_Å": 4.5, "the_guest_lies": "beside or over the vacancy, rather than in it", "formation_energy_eV": {"rev-vdW-DF2": 5.51, "RPBE": 5.79, "BEEF-vdW": 5.69, "r²SCAN+rVV10": 5.92, "range": "0.41 eV, 7% of their mean size", "signs": "agree"}, "in_rev-vdW-DF2": {"move_off_the_site_Å": 1.88, "height_over_the_clean_face's_outermost_atoms_Å": -2.83, "nearest_neighbours_Å": {"Si": [1.84, 1.84, 1.96], "Ti": [2.09]}, "bader_charge_e": -2.29, "largest_move_of_a_film_atom_Å": 0.36, "it_and_its_neighbours_Å": "C 0.00 0.00 -2.83; Si 0.71 1.67 -3.14; Si -1.31 -1.25 -3.14; Si 1.35 -0.93 -1.76; Ti -0.80 0.55 -0.98"}}], "doubts": ["Some of these results are doubtful; see the notes after them."], "notes_on_the_results": {"doubts": ["The state at 1.0 Å isn't the lowest that was found. A structure with one of the film's atoms moved by over 1.5 Å lies 0.27 eV lower, in rev-vdW-DF2 on the structures' mesh, and such structures weren't sought for themselves."]}, "run_times": ["rev-vdW-DF2 single points on a crystal at several volumes in VASP, 2 runs (2 to 6 atoms): 539 to 1,139 s each on 16 vCPUs (AMD EPYC).", "RPBE single points on a crystal at several volumes in VASP, 2 runs (2 to 6 atoms): 63 to 303 s each on 16 vCPUs (AMD EPYC, Intel Xeon).", "BEEF-vdW single points on a crystal at several volumes in VASP, 2 runs (2 to 6 atoms): 542 to 1,017 s each on 16 vCPUs (AMD EPYC).", "r²SCAN+rVV10 single points on a crystal at several volumes in VASP, 2 runs (2 to 6 atoms): 160 to 1,072 s each on 16 vCPUs (AMD EPYC).", "a search with the learned potential PET-MAD, 5 runs (72 atoms): 45 to 125 s each on 16 vCPUs (AMD EPYC, Intel Xeon).", "rev-vdW-DF2 relaxation of a slab in VASP, with the learned potential PET-MAD choosing the steps, 11 runs (72 atoms): 470 to 1,268 s each on 16 vCPUs (AMD EPYC, Intel Xeon).", "rev-vdW-DF2 single point on a slab in VASP, with Bader's charges by critic2, 5 runs (72 atoms): 687 to 1,963 s each on 16 vCPUs (AMD EPYC, Intel Xeon).", "RPBE, BEEF-vdW and r²SCAN+rVV10 single points on a slab in VASP, 5 runs (72 atoms): 3,640 to 5,857 s each on 16 vCPUs (AMD EPYC, Intel Xeon).", "rev-vdW-DF2 test for spin in VASP, 5 runs (72 atoms): 850 to 1,034 s each on 16 vCPUs (AMD EPYC, Intel Xeon).", "rev-vdW-DF2 relaxation of a molecule, and its single points in four functionals, in VASP, 2 runs (2 to 5 atoms): 132 to 153 s each on 16 vCPUs (AMD EPYC)."]}